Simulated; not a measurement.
{"formula": "MgS", "space_group": "R3m", "property": "spin–orbit splittings at the band edges", "method": {"name": "r²SCAN with spin–orbit coupling", "program": "dft", "known_error": "In our tests on 11 semiconductors with no atom heavier than tellurium, r²SCAN's split-off energies were typically 5% under the measured ones (in Carrier and Wei, arXiv:cond-mat/0403409), while its gaps are usually too narrow, and its spin splittings have had only one test against measurement (Sakano et al., arXiv:1205.3005)."}, "notes": ["The bands, and so the gap, were made self-consistent with spin–orbit coupling, with no atom moved.", "The remaining notes are on the crystal's structure and ground state.", "The gap in r²SCAN is typically 20 to 30% too narrow, by our tests."], "caution": "Some of these results are doubtful; see the notes after them.", "structure": {"cell": {"a": 4.022, "c": 48.572}, "sites": [["Mg", "3a", 0, 0, 0], ["Mg", "3a", 0, 0, 0.1332], ["Mg", "3a", 0, 0, 0.2663], ["Mg", "3a", 0, 0, 0.3999], ["Mg", "3a", 0, 0, 0.5331], ["S", "3a", 0, 0, 0.0505], ["S", "3a", 0, 0, 0.1837], ["S", "3a", 0, 0, 0.317], ["S", "3a", 0, 0, 0.4505], ["S", "3a", 0, 0, 0.5836]], "relaxed_in": "r²SCAN", "starting_structure": "a calculated one from the Alexandria database"}, "values": {"r²SCAN_gap_without_the_coupling_eV": 4.15, "r²SCAN_gap_with_the_coupling_eV": 4.13, "valence_top_at": "Γ", "conduction_bottom_at": "Γ", "valence_spin_splitting_meV": 0, "valence_spin_splitting_coefficient_α_eV_Å": "under 0.05", "conduction_spin_splitting_meV": 0, "conduction_spin_splitting_coefficient_α_eV_Å": "under 0.05"}, "ground_state": {"method": "r²SCAN", "program": "dft", "energy_above_hull_meV_per_atom": 24, "magnetic_order": "none"}, "notes_on_the_results": {"notes": ["Without the coupling, the valence edge at Γ has three levels within 86 meV. With it, the second pair of levels there lies 71 meV lower than the first, and the third 137 meV lower. The closest fit to one threefold level has a split-off energy of 82 meV. That doesn't count as a value, since without the coupling another level lies only 142 meV beyond them, and may be among those pairs.", "Without the coupling, the conduction edge isn't a threefold level that lies clear of the other bands, so it gets no split-off energy.", "Spins at the valence edge: the band's two branches lie within 1 meV of each other. Near Γ they have no splitting that is linear in k, or one with a coefficient under 0.05 eV Å. The fit gives about 0.028, which is too small to be resolved here.", "Spins at the conduction edge: the band's two branches lie within 1 meV of each other. Near Γ they have no splitting that is linear in k, or one with a coefficient under 0.05 eV Å.", "The remaining notes are on the crystal's structure and ground state.", "The crystal lies 24 meV per atom above another structure of this formula, a measured one (COD 9008672) in space group Fm-3m."]}, "run_times": {"this_property": ["r²SCAN+SOC single point with band energies (10 atoms, 49 k-points, with a search for the band edges over many further k-points): 15 s on 16 vCPUs (AMD EPYC)."]}}